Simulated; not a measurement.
{"formula": "TmAgSe2", "space_group": "P2_12_12_1", "property": "point defect", "of": {"defect": "interstitial Se"}, "method": {"name": "HSE06 supercell at one k-point, with the atoms held where r²SCAN left them after a search in PBEsol, and corrected for its size", "program": "VASP 6.6.1, with our DFT code for the band gap and the permittivities, and pydefect 0.10.1 for the correction"}, "notes": ["Charges from +2 to −2 were calculated, in a supercell of 64 atoms whose images lie 10.8 Å apart. There, at one mean-value k-point, away from Γ, VASP relaxed 16 defect structures with PBEsol, and then, with r²SCAN, the best at each charge that the defect held. A relaxation stops, often at its first step in the second functional, once it is predicted to gain under 4 meV more in the first or 8 meV in the second, and that gain is counted. One that runs out of steps may have up to 50 meV left. The size correction (after Kumagai and Oba) uses a static permittivity of 14.7 to 17.6 by axis.", "Only its likeliest places were calculated, so a lower one may have been missed. Only the nearest neighbours are listed, so longer bonds may be left out.", "The remaining notes are on the crystal's structure and ground state.", "Tm is calculated as trivalent, with its 4f electrons held in the core, so their moment and levels are left out. Its PAW file is pslibrary's, regenerated with an added f projector that was set by agreement with VASP.", "Tm's empty 4f level may really lie below the conduction band, and narrow the gap.", "r²SCAN puts Cu's and Ag's filled d levels too high, so such a compound's gap is typically 0.6 to 1.1 eV too narrow, and can close."], "values": {"host_band_gap_eV": 2.05, "stable_charges": [0, -2], "transition_levels": [{"charges": "0/-2", "above_valence_band_eV": 1.33, "below_conduction_band_eV": 0.72}]}, "structure": {"cell": {"a": 4.169, "b": 6.803, "c": 13.614}, "sites": [["Ag", "4a", 0.0122, 0.208, 0.3761], ["Tm", "4a", 0.2275, 0.7098, 0.3715], ["Se", "4a", 0.2271, 0.585, 0.7258], ["Se", "4a", 0.2324, 0.9846, 0.5276]], "relaxed_in": "r²SCAN", "starting_structure": "a calculated one from the Materials Project"}, "ground_state": {"method": "r²SCAN", "program": "our DFT code", "energy_above_hull_meV_per_atom": 5, "magnetic_order_without_4f_moments": "none"}, "notes_on_the_results": {"notes": ["VASP then ran HSE06 on five of the defect's structures and on the perfect cell, with the atoms held. Those are the states that were stable in r²SCAN or might become so, and the hybrid hasn't tested any other charge. The valence-band top is the perfect cell's highest level, moved by r²SCAN's step from its k-point to the true top, and the gap of 2.1 eV is HSE06's by our DFT code. The 4f electrons of Tm are held in the core, so any band edge, level or trapping that they would bring is left out.", "As the Fermi level rises through the gap, the defect's charge goes from 0 to −2. (0/−2) lies 1.33 eV above the valence-band top and 0.72 eV below the conduction-band bottom. It takes more than one electron at once (negative U), and there the charge −1 lies 0.18 eV higher. No positive state was found to be stable in the gap (though the crossing (+1/0) lies only 0.17 eV inside the valence band).", "Counting from the valence-band top, the study from r²SCAN's energies, in the same gap, has (0/−2) at 1.26 eV.", "At a charge of −2, it has 4 Tm at 2.86 to 3.00 Å, 2 Ag at 2.96 to 3.05 Å and 3 Se at 3.13 to 3.36 Å, and one Ag atom has moved 1.6 Å away from it. At a charge of 0, it has 1 Se at 2.37 Å and 1 Tm at 2.82 Å, and 2 Ag atoms have moved 1.3 to 1.5 Å away from it.", "The remaining notes are on the crystal's structure and ground state.", "The crystal lies 5 meV per atom above another structure of this formula, one built by analogy with a form of TmAgTe₂, in space group P-42_1m."], "on_the_method": {"known_error": "This sort of defect wasn't checked systematically, but donors' levels deeper than 0.1 eV were 0.3 eV from measured ones on average, and anion vacancies' 0.5 eV."}}, "run_times": {"this_property": ["Our DFT code, r²SCAN single point (16 atoms, 24 k-points): 23 s on 4 vCPUs (AMD EPYC).", "Our DFT code, HSE06 single point with band energies (16 atoms, 24 k-points, bands at 2 k-points): 3.6 min on 16 vCPUs (AMD EPYC).", "Our DFT code, r²SCAN single point with band energies (16 atoms, 64 k-points, bands at 4 k-points): 29 s on 4 vCPUs (AMD EPYC).", "Our DFT code, r²SCAN DFPT Γ-point phonons, permittivity and Born charges with their ground state (16 atoms, 48 k-points, 960-point k-mesh for the field's response in a reduced basis): 4.7 min on one H100 GPU.", "pydefect, finite-size charge corrections, 26 runs: 2 to 4 s each on 4 vCPUs, summing to 67 s.", "Its runs, timed or not, include those on the perfect crystal, and the semilocal search for the defect's structures."]}}